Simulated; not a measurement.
{"formula": "Co3B", "space_group": "Pnma", "property": "surface energy and work function", "of": {"face": "(0 1 0)", "terminations": ["half a plane of Co, with Co at 0.78 Å beneath it as cut", "half a plane of Co, with CoB at 1.25 Å beneath it as cut"]}, "method": {"name": "r²SCAN on a slab", "program": "dft", "known_error": "In our r²SCAN tests on four faces of Fe and Ni, work functions were 0.25 to 1.0 eV too low, and Fe's mean surface energy matched measurement; other magnets' are untested."}, "notes": ["The slab was started in the crystal's magnetic order, and no other was tried at the face.", "The surface stress is rough: in our test on one face of a metal, it went from 0.8 to 1.9 N/m with the mesh and the thickness.", "The moments are sizes, for each element's outermost atoms, however deep those lie. Each is within a sphere whose radius is about 0.4 of its atom's shortest bond, so a change in that bond at the face changes the value by that alone.", "The cut leaves half of one plane on each side, and a face that ends in a whole plane can have very different values.", "The cut breaks 57.8 Co–Co (2.43 to 2.72 Å) and 22.2 Co–B (2.03 to 2.26 Å) bonds per nm², for the two new faces together.", "The slab's two sides differ, so its energy and stress are their means, and any pair of numbers is in the order of the terminations.", "The slab is bare and stoichiometric. A learned potential (PET-OMat) chose its cut and starting positions, from which r²SCAN relaxed it, with its middle held. A reconstruction may have been missed, and no other thickness was tried.", "The remaining notes are on the crystal's structure and ground state.", "r²SCAN puts the magnetic metals Cr, Fe and Co too low in energy beside many of their compounds, so one that has been made can seem unstable, most of all where that element is among its competing phases.", "r²SCAN can give a metal moments that are too large, or that the real one lacks, and can choose the wrong order."], "values": {"mean_surface_energy_J_per_m2": 2.87, "work_function_eV": [4.48, 4.39], "mean_tensile_surface_stress_averaged_over_directions_N_per_m": 1.7, "outer_atoms_move_out_from_slab_middle_A": [{"Co": -0.07}, {"Co": -0.1}], "moment_within_spheres_of_topmost_atoms_μB": [{"Co": 2.11}, {"Co": 1.66}], "their_moment_within_spheres_in_the_crystal_μB": [{"Co": 1.52}, {"Co": 1.52}]}, "structure": {"cell": {"a": 5.11, "b": 6.571, "c": 4.403}, "sites": [["Co", "4c", 0.0229, 0.25, 0.1345], ["Co", "8d", 0.1837, 0.0594, 0.6507], ["B", "4c", 0.3801, 0.25, 0.9392]], "relaxed_in": "r²SCAN", "starting_structure": "a measured one from the Crystallography Open Database", "slab": {"atoms": 64, "thickness_A": 13.1, "surface_cell": {"a": 5.11, "b": 8.81, "gamma": 90.0}}}, "ground_state": {"method": "r²SCAN", "program": "dft", "energy_above_hull_meV_per_atom": 36, "magnetic_order": "ferromagnetic"}, "notes_on_the_results": {"notes": ["Another cut of this face gives 2.85 J/m², as the mean of its two sides."]}, "run_times": {"this_property": ["The learned potential PET-OMat, first guess at the structure, which DFT may not use (16 atoms): 8 s on 4 vCPUs (AMD EPYC).", "The learned potential PET-OMat, screening and relaxations of candidate slabs, 3 runs (at most 96 atoms): from 83 s (1 face) to 3.9 min (12 faces) on 16 vCPUs (AMD EPYC), summing to 6.7 min.", "r²SCAN relaxation in a fixed cell, 4 runs (spin-polarised, cell with vacuum): from 2.3 min (32 atoms, 72 k-points, 5 steps) to 10 min (64 atoms, 40 k-points, 7 steps) on 16 vCPUs, summing to 21 min.", "r²SCAN single point, 8 runs (spin-polarised): from 40 s (16 atoms, 1,430 k-points) to 5.3 min (64 atoms, 77 k-points, cell with vacuum) on 16 vCPUs (AMD EPYC), summing to 18 min.", "Together these used 12 vCPU-hours.", "These runs were for 4 cuts of its faces together."]}}